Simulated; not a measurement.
{"formula": "Nb3V8Sn", "space_group": "P3m1", "property": "plasma frequency and Fermi velocity", "method": {"name": "r²SCAN", "program": "The DFT code and BoltzTraP2 26.3.1", "known_error": "In our tests on 28 metals, its plasma frequencies missed the measured ones by 13% in the median and were mostly too high, most of all in the magnets Fe and FeSn, at 1.7 and 2.6 times the measured."}, "notes": ["BoltzTraP2 interpolated the bands from 357 irreducible k-points. The sums over the Fermi surface are at 300 K, without spin–orbit coupling. The plasma frequency is Drude's, unscreened. All electrons are taken to have one mean free path λ, which isn't calculated. Correlations that make electrons heavier are left out."], "values": {"plasma_frequency_eV": 2.5, "rms_fermi_velocity_1e5_m_per_s": 2.13, "resistivity_times_mean_free_path_1e-16_ohm_m2": 17.9, "lowest_plasma_frequency_eV": 1.45, "highest_plasma_frequency_eV": 2.88, "resistivity_times_mean_free_path_along_best_axis_1e-16_ohm_m2": 13.9, "resistivity_times_mean_free_path_along_worst_axis_1e-16_ohm_m2": 43.4}, "structure": {"cell": {"a": 5.034, "c": 8.303}, "sites": [["Nb", "1a", 0, 0, 0], ["Nb", "1a", 0, 0, 0.3697], ["Nb", "1b", "1/3", "2/3", 0.4909], ["V", "1c", "2/3", "1/3", 0.4343], ["V", "1c", "2/3", "1/3", 0.9391], ["V", "3d", 0.4988, 0.5012, 0.1856], ["V", "3d", 0.8361, 0.1639, 0.6769], ["Sn", "1b", "1/3", "2/3", 0.8683]], "relaxed_in": "r²SCAN", "starting_structure": "a calculated one from the Alexandria database"}, "ground_state": {"method": "r²SCAN", "program": "dft", "energy_above_hull_meV_per_atom": 53, "magnetic_order": "none"}, "notes_on_the_results": {"notes": ["The plasma frequency is 2.88 eV in the ab plane and 1.45 along c, with a root mean square of 2.50. On their own k-mesh, these sums have 0.80 states per eV and atom at the Fermi level.", "The resistivity times λ is 13.9 × 10⁻¹⁶ Ω m² in the ab plane and 43.4 along c, with a harmonic mean of 17.9."]}, "run_times": {"this_property": ["r²SCAN single point with band energies (12 atoms, 288 k-points, bands at 54 k-points): 26 s on 4 vCPUs (AMD EPYC).", "r²SCAN single point with band energies, 4 runs (12 atoms, 288 k-points): from 17 s (bands at 147 k-points) to 31 s (bands at 320 k-points) on 16 vCPUs (AMD EPYC), summing to 1.8 min.", "BoltzTraP2, band interpolation and Boltzmann transport, 3 runs (12 atoms, 9 bands): from 6 s (54 irreducible k-points) to 7 s (357 irreducible k-points) on 4 vCPUs (AMD EPYC), summing to 19 s.", "Together these used 32 vCPU-minutes."]}}